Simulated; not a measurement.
{"formula": "YAlO3", "space_group": "Pnma", "property": "effective masses", "method": {"name": "r²SCAN without spin–orbit coupling or phonons, as the bare bands' conductivity masses, averaged over each edge's carriers at 300 K", "program": "The DFT code and BoltzTraP2 26.3.1", "known_error": "In our tests against HSE06 with spin–orbit coupling, r²SCAN's mean masses were 8% off for the electrons of 12 semiconductors and 13% off for the holes of nine, which were mostly too light."}, "notes": ["A carrier's mass is the harmonic mean over directions.", "The distance to the next band is the least at one k-point, among the states within 0.1 eV of the edge.", "Coordinates of k are in the reciprocal axes of the conventional cell.", "The remaining notes are on the crystal's structure and ground state.", "The gap in r²SCAN is typically 20 to 30% too narrow, by our tests."], "structure": {"cell": {"a": 5.326, "b": 7.378, "c": 5.18}, "sites": [["Y", "4c", 0.0528, 0.25, 0.4879], ["Al", "4a", 0, 0, 0], ["O", "4c", 0.4783, 0.25, 0.584], ["O", "8d", 0.2066, 0.5443, 0.7063]], "relaxed_in": "r²SCAN", "starting_structure": "a calculated one from the Materials Project"}, "values": {"electron_mass_mₑ": 2.0, "electron_masses_by_direction_mₑ": {"along a": 1.1, "along b": 2.7, "along c": 4.3}, "electron_density_of_states_mass_mₑ": 3.5, "effective_density_of_conduction_states_at_300_K_per_cm3": 1.6e+20, "conduction_bottom_at": "near k = (0, 0, 0.13)", "distance_to_the_next_conduction_band_eV": 0.1, "hole_mass_mₑ": 2.3, "hole_masses_by_direction_mₑ": {"along a": 1.8, "along b": 2.1, "along c": 3.8}, "hole_density_of_states_mass_mₑ": 3.2, "effective_density_of_valence_states_at_300_K_per_cm3": 1.4e+20, "valence_top_at": "Γ", "distance_to_the_next_valence_band_eV": 0.0}, "ground_state": {"method": "r²SCAN", "program": "dft", "energy_above_hull_meV_per_atom": 0, "magnetic_order": "none"}, "run_times": {"this_property": ["r²SCAN single point with band energies, 6 runs (20 atoms, 54 k-points): from 6 s (bands at 52 k-points) to 29 s (bands at 258 k-points) on 16 vCPUs (Intel Xeon), summing to 99 s.", "r²SCAN single point with band energies (20 atoms, 54 k-points, bands at 1 k-point): 8 s on 4 vCPUs (Intel Xeon).", "BoltzTraP2, band interpolation and Boltzmann transport (20 atoms, 11 bands, 611 irreducible k-points): 39 s on 4 vCPUs (AMD EPYC).", "Together these used 30 vCPU-minutes."]}}